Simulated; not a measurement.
{"formula": "Y2Zn5Ga3", "space_group": "Ibam", "property": "orbital make-up of the electronic states", "method": {"name": "r²SCAN, with Löwdin's projections of the states", "program": "our DFT code", "known_error": "In our tests on 61 crystals, our DFT code and VASP agreed within 0.05 eV on a centre and 1 point on a share nine times in ten, but another choice of orbitals often changes a share by 10 to 60% of itself, and typically moves a centre by 0.1 eV, or by 0.3 for an early metal's d and 0.7 for a metal's p."}, "notes": ["Our DFT code projects the states on free atoms' orbitals, made orthogonal by Löwdin's method, and our own script averages over energy, so counts and shares are approximate.", "A shell's centre is the mean energy of the middle 80% of its filled states, over all its element's atoms, and its marks are the means around their 10% and 90% points. Its count includes its share of the bonds, so a formally empty shell has one too.", "In our tests against measurement (in arXiv:1505.05245 and arXiv:2007.11150), r²SCAN put the d states of Zn and Cd 1.6 to 3.2 eV too high.", "Energies are from the Fermi level, and states are counted down to −17 eV. A shell may have gaps between its marks, so its centre is a mean and needn't be a level. Weight in a distant band can pull a mark far out, and the centre too.", "Densities of states are of both spins, and are converged to about 5%, except beside narrow peaks and in dips. Those at the Fermi level are averaged over about 0.1 eV, so beside a steep edge they take in its tail.", "The rest of the states lies in shells that aren't named, such as most elements' outer s, or in no orbital, as between the atoms. Most metals' empty p shells aren't projected on, so their neighbours' counts and shares take in part of that weight.", "The d shell of Y is wide enough to take in part of the neighbours' states, so its weight in the filled states and at the Fermi level can be too high."], "values": {"filled_shells": {"Y 4d": {"electrons_per_atom": 2.4, "centre_eV": -2.23, "lower_mark_eV": -6.9, "upper_mark_eV": -0.3}, "Zn 3d": {"electrons_per_atom": 9.9, "centre_eV": -7.64, "lower_mark_eV": -8.1, "upper_mark_eV": -7.1}, "Ga 4s": {"electrons_per_atom": 1.4, "centre_eV": -6.87, "lower_mark_eV": -9.5, "upper_mark_eV": -2.6}, "Ga 4p": {"electrons_per_atom": 3.1, "centre_eV": -2.93, "lower_mark_eV": -7.2, "upper_mark_eV": -0.7}}, "states_at_the_fermi_level_per_eV_per_atom": 0.31, "mean_states_per_eV_per_atom_in_ranges_from_the_fermi_level": {"−1.5 to 0 eV": 0.42, "−0.3 to 0 eV": 0.3, "0 to 0.3 eV": 0.25, "0 to 1.5 eV": 0.22}, "shares_at_the_fermi_level_percent": {"Y 4d": 46, "Ga 4p": 29, "Ga 4s": 2, "Zn 3d": 2, "the rest": 20}, "states_at_the_fermi_level_per_eV_per_atom_of_its_element": {"Y 4d": 0.72, "Zn 3d": 0.012, "Ga 4s": 0.024, "Ga 4p": 0.3}}, "structure": {"cell": {"a": 10.583, "b": 11.599, "c": 5.807}, "sites": [["Y", "8j", 0.2476, 0.3756, 0], ["Zn", "4a", 0, 0, 0.25], ["Zn", "8g", 0, 0.2464, 0.25], ["Zn", "8j", 0.1337, 0.6278, 0], ["Ga", "4b", 0.5, 0, 0.25], ["Ga", "8j", 0.1404, 0.1252, 0]], "relaxed_in": "r²SCAN", "starting_structure": "a calculated one from the Alexandria database"}, "ground_state": {"method": "r²SCAN", "program": "our DFT code", "energy_above_hull_meV_per_atom": 6, "magnetic_order": "none"}, "notes_on_the_results": {"notes": ["Within 1.5 eV of the Fermi level the density of states, per eV and atom and averaged over about 0.1 eV, is highest (0.52) at −1.15 eV. Within 1.5 eV of the Fermi level it is lowest (0.18) at +0.70 eV."]}, "run_times": {"this_property": ["Our DFT code, r²SCAN single point with density of states (20 atoms, 7×7×7 k-mesh, 13×13×13 k-mesh for the density of states): 2.9 min on 16 vCPUs (Intel Xeon)."]}}